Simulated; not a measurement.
{"film": "amorphous In–Zn oxide (In:Zn = 2:1)", "defect": "one added H", "method": "Plane-wave PAW DFT in VASP 6.6.1, with the potentials In_d, Ga_d_GW, Zn, O and H, at 450 eV, in a periodic amorphous cell of about 72 metal atoms, made self-consistent at the one k-point (¼, ¼, ¼). Each run begins with a rough one in PBEsol, which in a charged cell gives a BRMIX warning, as it starts from neutral atoms. Every run is a single point at a structure that r²SCAN relaxed in our DFT code, in a cell that a learned potential had quenched. A defect's structure is a minimum from a search about one site. It needn't be the lowest there, nor its charge the stable one. The cell has one defect for about 100 O, and a uniform background cancels any charge. Its O are matched to the perfect film's by the least movement, which also names any vacant site, and a distance from the defect is from the nearest of that site and its H. The O K edge is the absorption of X-rays by one O's 1s electron, in the dipole approximation, as the mean of three polarisations. The cell is made self-consistent, without spin, with a whole 1s electron or half of one taken from that O and from the cell, in the meta-GGA r²SCAN or LAK. With that density held, the empty levels are found at four special k-points. A line's energy is its level, plus the cost in total energy of the whole hole in the same functional, plus one constant for each method, which puts crystalline ZnO's highest peak at 537.6 eV, the median of seven published spectra, which span 1.1 eV. Lines are Gaussians, 1 eV wide at half height, and there are no vibrations or excitations of a second electron. Everything is for 528 to 548 eV. The edge is where the cross-section first reaches 0.25 Mb, the mean energy is weighted by it, and a peak is a maximum that stands out by 3% of the highest. An initial-state shift is the depth of r²SCAN's 1s level with no hole, less the mean in the perfect cell. For that, the levels of the half of the atoms that lie furthest from the defect are aligned with the perfect cell's. The O is the hydroxyl's, or at a vacancy the one within 4 Å whose level the vacancy changes most, up or down. It's compared with the O at the same site of the perfect film. A film's spectrum would be the mean over all its O. The initial-state shifts aren't corrected for the charged defect's periodic images or background. In, Ga and Zn count as bonded to O within 2.65, 2.35 and 2.5 Å, and to H within 2.45, 2.2 and 2.25, and H to O within 1.3.", "film's_making": "The film is modelled by 8 cubic, periodic and stoichiometric cells of 168 atoms, with no surface and no hydrogen of their own. A learned potential cooled each from a melt, at 30 K/ps from 1,900 to 700 K, at no pressure. Most compositions were cooled more slowly, but those like this one then tend to crystallise. r²SCAN relaxed the cells to zero pressure, though a cube keeps a shear stress of about 1 GPa, and aged them: it put a vacancy (neutral, and +2) or a proton at each O, or a hydride beside each metal atom, relaxed, undid that and relaxed again, and kept any form that was over 0.04 eV lower with no O–O or metal–metal bond. A wider search can still find lower ones. A sputtered or ALD film isn't made so, and its structure may differ.", "known_errors": "At three sites in r²SCAN with a whole hole, a 3×3×3 mesh in place of the four k-points changed the cross-section by 1% on average, and moved the edge and peaks by at most 0.1 eV, though a faint peak can come or go. No larger cell was tried, and no second code has repeated a spectrum.", "lab_check": "Six measured peaks of crystalline β-Ga₂O₃, In₂O₃ and Mg(OH)₂ were compared with our nearest ones. On the scale that we had fixed beforehand, from the highest peaks of ZnO and MgO, r²SCAN's with a whole hole were 1.0 eV off on average, or 30% of the peaks' spacing, which misses our bar of 15%. That matched different peaks of MgO, so after seeing the spectra we set the scale here on ZnO alone. On it the miss is 0.5 eV (15%) with a whole hole in either functional, which is no fresh test. Half a hole does as well on the oxides, but gives no separate first peak in the hydroxide. The heights weren't checked, and we found no measured spectrum of a film like these or of a defect.", "series": "O K edges: added H atoms in amorphous In–Zn oxide (In:Zn = 2:1)", "cell": {"name": "cell 2, site 93", "atoms_with_no_defect": "In48 Zn24 O96", "side_Å": 13.0, "film's_density_g/cm³": 6.48}, "charge": "+1", "hydrogen_is": "a hydroxyl", "atoms_within_4_Å_of_the_defect_or_described_below,_by_their_numbers_in_this_cell,_xyz_in_Å": "H 168: 0.00 0.00 0.00; O 90: 0.44 -0.87 -0.19; O 93: -1.26 1.18 0.40; In 45: -1.52 -1.79 -0.34; O 165: 1.01 0.41 2.22; In 17: 2.17 -1.03 1.15; In 47: 0.16 2.38 1.48; O 131: -2.06 -1.27 1.56; In 39: 1.99 1.44 -1.57; O 146: 0.05 1.81 -2.32; O 139: 1.70 2.58 0.14; O 159: -2.07 -0.84 -2.21; In 0: -1.59 2.56 -1.26; In 26: -0.60 -0.80 3.13; In 2: -2.94 0.63 1.55; O 118: 2.18 -0.51 -2.54; O 129: 3.44 0.34 -0.18; O 145: -0.57 -2.97 -1.76; In 24: 1.45 -2.56 -1.99; Zn 60: -1.05 0.68 -3.40; O 160: 1.02 -2.41 2.63; O 100: 2.79 -2.45 -0.39", "O": "atom 90", "is": "a hydroxyl's O", "neighbours_(and_how_many_O_each_metal_has)": "In at 2.17 Å (5 O), In at 2.19 Å (6 O); H at 0.991 Å", "from_the_defect_Å": 0.99, "in_the_perfect_film": "In at 2.04 Å (5 O), In at 2.12 Å (6 O), In at 2.30 Å (6 O), In at 2.42 Å (6 O)", "moved_from_there_Å": 0.59, "initial-state_shift_in_r²SCAN_eV": 0.19, "of_which_the_change_from_the_perfect_film_eV": 0.85, "absorption_in_the_perfect_film": {"cross-section_in_Mb_at_every_0.5_eV_from_528_eV": {"r²SCAN, whole hole": "0.00 0.00 0.00 0.01 0.03 0.06 0.14 0.27 0.47 0.72 0.86 0.83 0.73 0.67 0.66 0.62 0.58 0.63 0.64 0.62 0.65 0.76 0.85 0.79 0.69 0.63 0.55 0.47 0.41 0.34 0.31 0.30 0.31 0.31 0.28 0.25 0.25 0.30 0.34 0.34 0.32", "r²SCAN, half a hole": "0.00 0.00 0.01 0.03 0.06 0.11 0.19 0.31 0.51 0.72 0.85 0.88 0.79 0.73 0.74 0.69 0.71 0.74 0.71 0.70 0.79 0.94 0.98 0.91 0.87 0.82 0.74 0.63 0.51 0.44 0.40 0.40 0.39 0.35 0.30 0.28 0.32 0.36 0.35 0.32 0.34", "LAK, whole hole": "0.00 0.00 0.00 0.01 0.03 0.07 0.15 0.27 0.46 0.69 0.82 0.82 0.75 0.67 0.65 0.58 0.56 0.61 0.62 0.59 0.61 0.71 0.81 0.76 0.67 0.62 0.53 0.45 0.40 0.35 0.31 0.30 0.32 0.30 0.27 0.24 0.25 0.29 0.33 0.33 0.32"}, "peaks_in_eV_(and_Mb)": {"r²SCAN, whole hole": "533.1 (0.86), 536.8 (0.65), 539.0 (0.85)", "r²SCAN, half a hole": "533.4 (0.88), 536.5 (0.74), 538.8 (0.99), 546.6 (0.36)", "LAK, whole hole": "533.2 (0.84), 536.8 (0.62), 539.1 (0.81)"}, "edge_eV": {"r²SCAN, whole hole": 531.45, "r²SCAN, half a hole": 531.29, "LAK, whole hole": 531.42}, "mean_energy_eV": {"r²SCAN, whole hole": 538.29, "r²SCAN, half a hole": 538.4, "LAK, whole hole": 538.28}}, "absorption_with_the_defect": {"cross-section_in_Mb_at_every_0.5_eV_from_528_eV": {"r²SCAN, whole hole": "0.00 0.00 0.00 0.00 0.00 0.00 0.01 0.02 0.05 0.13 0.24 0.36 0.48 0.57 0.65 0.76 0.88 1.03 1.03 0.96 0.98 1.05 1.02 1.03 1.02 0.92 0.72 0.59 0.58 0.57 0.49 0.40 0.30 0.25 0.26 0.28 0.30 0.28 0.27 0.27 0.31", "r²SCAN, half a hole": "0.00 0.00 0.00 0.00 0.00 0.01 0.02 0.04 0.09 0.17 0.25 0.35 0.43 0.48 0.56 0.58 0.65 0.78 0.86 0.86 0.89 0.84 0.84 1.05 1.37 1.47 1.20 0.99 0.91 0.86 0.76 0.57 0.41 0.36 0.35 0.37 0.35 0.32 0.31 0.34 0.39", "LAK, whole hole": "0.00 0.00 0.00 0.00 0.00 0.00 0.00 0.02 0.04 0.11 0.21 0.33 0.45 0.57 0.68 0.79 0.88 1.00 1.02 0.97 0.96 1.04 1.02 0.98 0.94 0.88 0.73 0.59 0.57 0.57 0.51 0.42 0.33 0.26 0.25 0.27 0.28 0.28 0.27 0.27 0.30"}, "peaks_in_eV_(and_Mb)": {"r²SCAN, whole hole": "536.7 (1.05), 538.5 (1.05)", "r²SCAN, half a hole": "538.0 (0.89), 540.3 (1.49)", "LAK, whole hole": "536.8 (1.03), 538.7 (1.05)"}, "edge_eV": {"r²SCAN, whole hole": 533.05, "r²SCAN, half a hole": 532.99, "LAK, whole hole": 533.17}, "mean_energy_eV": {"r²SCAN, whole hole": 539.24, "r²SCAN, half a hole": 539.88, "LAK, whole hole": 539.26}}, "change_from_the_perfect_film_eV": {"edge": {"r²SCAN, whole hole": 1.6, "r²SCAN, half a hole": 1.7, "LAK, whole hole": 1.75}, "mean energy": {"r²SCAN, whole hole": 0.95, "r²SCAN, half a hole": 1.48, "LAK, whole hole": 0.98}}, "run_times": ["r²SCAN ground state, with core levels and field gradients, in VASP, 2 runs (168 to 169 atoms): 731 to 885 s each on 16 vCPUs (AMD EPYC).", "r²SCAN single point with a core hole, and its absorption at that density, in VASP, 2 runs (168 to 169 atoms): 1,679 to 2,002 s each on 16 vCPUs (AMD EPYC, Intel Xeon).", "r²SCAN single point with half a core hole, and its absorption at that density, in VASP, 2 runs (168 to 169 atoms): 1,628 to 1,748 s each on 16 vCPUs (AMD EPYC, Intel Xeon).", "LAK single point with a core hole, and its absorption at that density, in VASP, 2 runs (168 to 169 atoms): 2,337 to 2,802 s each on 16 vCPUs (AMD EPYC).", "LAK ground state, with core levels and field gradients, in VASP, 2 runs (168 to 169 atoms): 546 to 913 s each on 16 vCPUs (AMD EPYC, Intel Xeon)."]}